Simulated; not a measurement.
{"fragment": "cyclo[C(CHCH2)CHCHCHCH]", "formula": "C7H7", "face": "Ru(0001)", "about": "Part of a network of reactions for the thermal atomic layer deposition of Ru on itself. The slab was cut from the crystal at rev-vdW-DF2's lattice (a = 2.711, c = 4.276 Å), and is 6.4 Å thick, with its lowest 50% of atoms held. In rev-vdW-DF2's tests of this slab with Cl, CO and an adatom, a finer k-mesh than the energies' moved an energy of adsorption by up to 0.01 eV (0.5%), a wider cell (where the site was the same) by 0.01 eV (0.6%), and more held layers by 0.07 eV (3.3%), where the percentages are of those energies' mean size.", "method": "Plane-wave PAW DFT. rev-vdW-DF2 made the structures and vibrations, from starts that learned potentials proposed, and r²SCAN+rVV10, optB88-vdW and RPBE are single points on those structures. optB88-vdW is close kin to rev-vdW-DF2, so their agreement shows little, and RPBE has no dispersion, so it binds large fragments too weakly. A star marks what is adsorbed. Each fragment is alone in its cell on a clean face, where a film that grows is crowded and rough. Energies are electronic, with no zero-point energy unless they say so. The slab is Ru64, with its lowest 32 atoms held, in a cell of 1.02 nm² by 22.5 Å, with a dipole correction. Its k-mesh is 2×2 shifted for structures and 3×3 shifted for energies, which are extrapolated from a Gaussian smearing of 0.2 eV. Each energy had a search for lower electronic states. rev-vdW-DF2's also tested for a magnet, and the other methods have spin only where it found one. Free molecules and solids were relaxed in rev-vdW-DF2 too, in cells and meshes of their own, and each method has one cutoff for them and the slab. Atoms count as bonded within 1.22 times the sum of their covalent radii plus 0.1 Å, and hollows of different stacking aren't told apart. Wavenumbers are with the slab held still, so by the reduced mass the stretch of a bond to one of its atoms is too low, by up to about half where that atom is much the lighter.", "search": "The learned potential PET-MAD relaxed 64 starts, which were made by docking it at random sites. It then tried 32 changes to the lowest. Another learned potential relaxed 96 more starts. DFT relaxed 3 of the proposed structures.", "known_errors": ["Against 9 binding energies of H, O and small molecules on Ru, Rh and Ir, derived from measurements, the mean absolute error was 0.33 eV (29% of the mean size) in rev-vdW-DF2, 0.49 (43%) in r²SCAN+rVV10, 0.33 (29%) in optB88-vdW and 0.29 (25%) in RPBE. In rev-vdW-DF2, all of them were too strong. RPBE's error is mostly that of NH₃ and two alkanes, which it binds too weakly or not at all. In rev-vdW-DF2, 7 differences between them of over 0.2 eV (0.61 on average) were 25% off, and 100% had the right sign. So rev-vdW-DF2 missed our pass mark (0.2 eV and 25%, with differences under 50% off and 85% right in sign). Trends between faces are barely tested. No measured case had a halogen, a precursor or a large ligand, or was on Mo or a compound.", "A random 75 early fragments were searched again, about three times as hard and from another seed. In rev-vdW-DF2 that found a state over 0.1 eV lower (3% of a mean formation energy) in 6 of them, by at most 0.8 eV. The larger ones among them had had about 50 to 65 starts on PET-MAD, where later ones have 112."], "first_starts_that_became_something_else_on_PET-MAD": {"cyclo[C(CHCH2)CCHCHCH]* + H*": 3, "cyclo[C(CH2CH)CHCHCHCH]*": 1, "cyclo[C(CHCH2)CHCCHCH]* + H*": 1}, "formation_energy_eV": {"reaction": "7 CH4(g) → cyclo[C(CHCH2)CHCHCHCH]* + 10.5 H2(g)", "rev-vdW-DF2": 4.73, "r²SCAN+rVV10": 5.35, "optB88-vdW": 4.94, "RPBE": 7.58, "range": "2.85 eV, 50% of their mean size (0.62 eV without RPBE)", "signs": "agree"}, "in_rev-vdW-DF2": {"bonded": "C to 2 Ru; C to 1 Ru (×5)", "bonds_to_the_slab_Å": {"C1–Ru(s)": [2.25, 2.49], "C4–Ru(s)": [2.15], "C7–Ru(s)": [2.15], "C9–Ru(s)": [2.31], "C11–Ru(s)": [2.34], "C13–Ru(s)": [2.18]}, "own_bonds_Å": {"C1–C4": 1.45, "C4–C6": 1.45, "C6–C7": 1.46, "C7–C9": 1.48, "C9–C11": 1.43, "C6–C13": 1.46, "C11–C13": 1.47}, "bader_charge_e": -0.58, "bader_charges_e": {"C1": -0.23, "C4": -0.1, "C6": -0.07, "C7": -0.14, "C9": -0.12, "C11": -0.12, "C13": -0.13}, "work_function_eV": {"clean": 5.3, "with_it": 4.25}, "d_band_centre_of_the_bonded_atoms_when_clean_eV": -1.46, "largest_move_of_a_slab_atom_Å": 0.1, "wavenumbers_cm-1": "86 105 120 252 270 303 341 362 456 491 575 599 628 709 728 736 751 767 806 856 868 950 962 981 1007 1031 1089 1142 1187 1262 1282 1312 1336 1352 1410 2677 2955 3045 3056 3068 3087 3104", "poses_and_their_eV_above_it_on_the_structures_mesh": [["C to 2 Ru; C to 1 Ru (×5)", 0.0], ["C to 1 Ru (×7)", 0.29], ["C to 2 Ru; C to 1 Ru (×6)", 0.35]], "structure_Å": "C1 0.00 0.00 1.92; H2 -0.87 0.51 2.35; H3 0.93 0.61 2.08; C4 0.10 -1.42 2.20; H5 -0.74 -1.92 2.69; C6 1.36 -2.14 2.13; C7 2.69 -1.56 2.11; H8 2.90 -0.60 2.60; C9 3.66 -2.68 2.19; H10 4.66 -2.56 2.60; C11 2.92 -3.90 2.22; H12 3.31 -4.83 2.63; C13 1.48 -3.59 2.16; H14 0.73 -4.23 2.63; Ru(s) -0.21 -1.27 0.08; Ru(s) 1.17 1.09 0.02; Ru(s) 2.56 -1.28 -0.02; Ru(s) 3.87 -3.64 0.10; Ru(s) 1.16 -3.67 0.01"}, "run_times": ["a search for a fragment's poses with the learned potential PET-MAD (78 atoms): 296 s on 16 vCPUs (AMD EPYC).", "relaxations with a learned potential, and not DFT (78 atoms): 22 s on one shared H100.", "rev-vdW-DF2 relaxation of a slab, 4 runs (64 to 78 atoms): 29 to 136 s each on 16 vCPUs (AMD EPYC).", "rev-vdW-DF2 single point on a slab, with a search for lower electronic states, 3 runs (64 to 78 atoms): 16 to 310 s each on 16 vCPUs (AMD EPYC).", "r²SCAN+rVV10 single point on a slab, with a search for lower electronic states, 2 runs (64 to 78 atoms): 130 to 132 s each on 16 vCPUs (AMD EPYC).", "optB88-vdW single point on a slab, with a search for lower electronic states, 2 runs (64 to 78 atoms): 32 to 54 s each on 16 vCPUs (AMD EPYC).", "RPBE single point on a slab, with a search for lower electronic states, 2 runs (64 to 78 atoms): 24 to 45 s each on 16 vCPUs (AMD EPYC).", "rev-vdW-DF2 force constants of an adsorbate by finite differences in the DFT code, 3 runs (78 atoms): 281 to 533 s each on 16 vCPUs (AMD EPYC)."]}